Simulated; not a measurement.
{"formula": "Cs3TlBr6", "space_group": "P2_1/c", "property": "relaxed structure and formation energy", "method": {"name": "r²SCAN+rVV10", "program": "dft"}, "notes": ["The values with spin–orbit coupling rest on a further run, with no atom moved. All the others leave it out.", "The hull is built from a list of measured and predicted phases of these elements, in the same method. Most of those were relaxed by a learned potential and then loosely by DFT, which in a few left the potential's cell as it was.", "Without spin–orbit coupling, which lowers free atoms of Tl, Pb, Bi and Po, the cohesive energy is too high.", "A label such as Cs1 counts that element's sites, in the structure's order.", "The formation energy is relative to bcc Cs, hcp Tl and solid Br₂.", "The gap of a halide in r²SCAN+rVV10 is typically 25 to 35% too narrow, by our tests."], "structure": {"cell": {"a": 7.778, "b": 8.939, "c": 14.192, "beta": 122.95}, "sites": [["Cs", "2a", 0, 0, 0], ["Cs", "4e", 0.2146, 0.0901, 0.7573], ["Tl", "2d", 0.5, 0, 0.5], ["Br", "4e", 0.1561, 0.1515, 0.4574], ["Br", "4e", 0.2991, 0.7248, 0.4457], ["Br", "4e", 0.3798, 0.0308, 0.2795]], "relaxed_in": "r²SCAN+rVV10", "before_relaxation": {"source": "a calculated one from the Alexandria database", "space_group": "P2_1/c", "cell": {"a": 8.453, "b": 8.924, "c": 14.734, "beta": 124.93}, "sites": [["Cs", "2a", 0, 0, 0], ["Cs", "4e", 0.2233, 0.07, 0.7491], ["Tl", "2d", 0.5, 0, 0.5], ["Br", "4e", 0.1833, 0.1723, 0.4515], ["Br", "4e", 0.2716, 0.7365, 0.4355], ["Br", "4e", 0.3923, 0.0405, 0.2828]]}}, "values": {"formation_energy_eV_per_atom": -1.479, "energy_above_hull_meV_per_atom": 44, "cohesive_energy_eV_per_atom": 2.84, "band_gap_eV": 2.25, "gap_is_direct": false, "least_direct_gap_eV": 2.35, "density_g_per_cm3": 4.34, "volume_Å3_per_atom": 41.4, "magnetic_order": "none", "formation_energy_with_spin_orbit_eV_per_atom": -1.47, "band_gap_with_spin_orbit_eV": 2.17, "least_direct_gap_with_spin_orbit_eV": 2.27, "dimensions_of_bonding": 3, "is_polar": false, "nearest_neighbours_Å": {"Tl–Br": 2.75, "Cs–Br": 3.43}, "neighbours": {"Cs1": "6 Br (2 at 3.43, 2 at 3.46 and 2 at 3.51 Å) [CsBr₆ octahedron, angles 82 to 98°]", "Cs2": "9 Br at 3.56 to 4.49 Å", "Tl": "6 Br (2 at 2.75, 2 at 2.76 and 2 at 2.79 Å) [TlBr₆ octahedron]", "Br1": "1 Tl at 2.76 Å and 4 Cs at 3.51 to 4.06 Å", "Br2": "1 Tl at 2.79 Å and 4 Cs at 3.46 to 4.02 Å", "Br3": "1 Tl at 2.75 Å and 4 Cs (3 at 3.43 to 3.63 and 1 at 4.49 Å)"}, "lowest_mixture_of_other_formulas": [{"formula": "Cs11Tl6Br29", "space_group": "C2", "share_of_atoms": 0.767, "formation_energy_eV_per_atom": -1.36, "structure_is_by_analogy": true}, {"formula": "CsBr", "space_group": "Pm-3m", "share_of_atoms": 0.233, "formation_energy_eV_per_atom": -2.06, "structure_is_from": "the Materials Project"}], "energy_above_that_mixture_meV_per_atom": 44}, "notes_on_the_results": {"notes": ["DFT reaches this structure both by itself and after a learned potential has taken the relaxation's first steps. No distortion of lower symmetry was looked for, except any that an order of spins or orbitals brings, so the crystal may be unstable against one.", "Another structure of this formula, one built by analogy with a form of Cs₃LaBr₆, in space group P2_1/c too but with its atoms arranged differently, lies 43 meV per atom below the crystal. That structure has a formation energy of −1.522 eV per atom and 38.9 Å³ per atom, and is listed with 40 atoms in its primitive cell. On its own mesh of k-points, that structure's gap is 1.9 eV in r²SCAN+rVV10.", "No moments survive from a start with parallel spins.", "The band gap is indirect, from the zone-boundary point k = (0, 0.5, 0.5) to Γ. The least direct gap lies at Γ. Here k is in the reciprocal axes of the conventional cell."], "on_the_method": {"known_error": "On compounds with a large volume per atom in our tests, it missed measured formation enthalpies by 0.06 eV per atom and volumes by 1.7% on average. Its competing phases and elements may have used any of our builds. Put on one zero, their energies agreed within 0.13 meV per atom in nine of ten, but about one magnetic run in fifty ended in another state."}}, "run_times": {"relaxation_and_ground_state": ["The learned potential PET-MAD, first guess at the structure, which DFT may not use (20 atoms): 12 s on 4 vCPUs (AMD EPYC).", "r²SCAN+rVV10 single point, 2 runs (20 atoms, 12 k-points, spin-polarised): 6 s each on 16 vCPUs (AMD EPYC).", "r²SCAN+rVV10 single point (20 atoms, 8 k-points): 12 s on 4 vCPUs (Intel Xeon).", "r²SCAN+rVV10 relaxation, 5 runs (20 atoms): from 5 s (8 k-points, 2 steps) to 20 s (60 k-points, 2 steps) on 16 vCPUs, summing to 60 s.", "r²SCAN+rVV10 single point with band energies, 3 runs (20 atoms, 12 k-points): from 5 s (bands at 10 k-points) to 15 s (bands at 33 k-points) on 16 vCPUs, summing to 31 s.", "r²SCAN+rVV10+SOC single point with band energies (20 atoms, 8 k-points, bands at 12 k-points): 64 s on 16 vCPUs (Intel Xeon).", "Together these used 46 vCPU-minutes."]}}